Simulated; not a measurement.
{"formula": "Mn2Ta2O7", "space_group": "C2/m", "property": "lattice thermal conductivity", "of": {"temperature_K": 300}, "method": {"name": "the phonons' Boltzmann equation with three-phonon, four-phonon and isotope scattering but none by spins, and wave-like tunnelling between branches, on forces from r²SCAN+U", "program": "The DFT code, phono3py 4.13 and FourPhonon 1.3, with our own scripts for the force constants", "known_error": "In our test of r²SCAN near 300 K on 7 crystals with such strongly damped phonons, it was typically a factor of 1.4 from the measured value, and mostly too low. None of those was a metal or a magnet, or held hydrogen."}, "notes": ["The crystal is taken as perfectly ordered, and any mixing of its elements on one kind of site, as in a solid solution, would usually lower the conductivity, and greatly if their masses differ widely.", "The conductivity is a mean over directions, for the perfect lattice as it is at 0 K, whether or not that survives to this temperature.", "The force constants were fitted to the forces in 64 randomly displaced supercells, with Born charges found by perturbation theory with PBEsol+U, on the crystal as relaxed in that, with a U of 3.9 eV on Mn.", "The forces are those of the antiferromagnetic state that was calculated, at 0 K. Heat that the spins carry is left out, and so is their scattering of phonons. That scattering would lower the lattice's part, above all where the spins are disordered. In our test at 300 K, MnF₂, MnO and MnTe, and NiO and Fe₂O₃ with a U, came out at 0.7 to 1.4 times their measured conductivities, but Cr₂O₃ at 3.4 times.", "The strongest bonds set the cubic forces' share, which says little of a loosely held atom.", "The carriers' medians are weighted by the heat that each mode carries, and that of the free path needn't be the product of the other two. These medians follow whichever modes still carry the heat, so more scattering can raise them.", "Branches are counted from the lowest at each wavevector.", "The phonons' mesh has 810 wavevectors, and a listed mode's share of the heat is that of all its equivalent wavevectors together. The modes nearest Γ also stand for the longer waves that the mesh misses, so their shares, and those of the lowest frequencies, depend on the mesh. The four-phonon rates are sampled at random, so the lifetime and share of a mode that is scattered mostly that way can be far off.", "Tunnelling between branches is in the conductivity, and is left out of the shares of the heat and of the medians.", "An element's sites are numbered in the order in which the structure lists them.", "The heat capacity and the diffusivity too are the vibrations' alone.", "Wavevectors q are in the reciprocal axes of the conventional cell.", "The values leave out spin–orbit coupling.", "The remaining notes are on the crystal's structure and ground state.", "In our tests on oxides of divalent Mn or Ni, the gap in r²SCAN with a U was mostly too narrow, by up to 1.8 eV.", "r²SCAN+U can choose the wrong magnetic order, or give one to a crystal that really has none."], "caution": "Some of these results are doubtful; see the notes after them.", "structure": {"cell": {"a": 6.615, "b": 9.021, "c": 5.372, "beta": 100.66}, "sites": [["Mn", "4g", 0, 0.3095, 0], ["Ta", "4i", 0.256, 0, 0.391], ["O", "2c", 0, 0, 0.5], ["O", "4i", 0.4368, 0, 0.7174], ["O", "8j", 0.2263, 0.1715, 0.2019]], "relaxed_in": "r²SCAN+U (U = 1.7 eV on Mn)", "starting_structure": "a calculated one from the Alexandria database"}, "values": {"conductivity_W_per_m_K": 2.0, "conductivity_by_axis_W_per_m_K": {"a": 2.4, "b": 1.8, "c": 1.9}, "principal_conductivities_W_per_m_K": [1.8, 1.8, 2.5], "isotopically_pure_conductivity_W_per_m_K": 2.0, "conductivity_in_100_nm_grains_W_per_m_K": 1.8, "conductivity_by_axis_within_one_100_nm_grain_W_per_m_K": {"a": 2.2, "b": 1.6, "c": 1.6}, "frequency_below_which_heat_is_carried_in_100_nm_grains_cm-1": {"50%": 62, "90%": 355}, "percent_of_heat_by_the_lowest_three_branches_in_100_nm_grains": 55, "lattice_thermal_diffusivity_mm2_per_s": 0.9, "isochoric_heat_capacity_MJ_per_m3_K": 2.26, "heat_carriers": {"median_free_path_nm": 8.1, "median_speed_km_per_s": 2.2, "median_lifetime_ps": 3.0, "percent_of_heat_capacity_that_carries_half_the_heat": 1.6}, "frequency_below_which_heat_is_carried_cm-1": {"50%": 54, "90%": 328}, "percent_of_heat_by_frequency_cm-1": {"0 to 100": 73, "100 to 200": 11, "200 to 300": 5, "300 to 400": 4, "400 to 500": 1, "500 to 600": 0, "600 to 700": 2, "over 700": 5}, "percent_of_heat_by_branch": {"1": 25, "2": 23, "3": 13, "4": 11, "5": 3, "6": 2, "7 to 33": 23}, "modes_that_carry_the_most_heat": [{"branch": 1, "at": "q = (0, 1/5, 1/9)", "equivalent_wavevectors": 4, "frequency_cm-1": 18, "speed_km_per_s": 1.9, "lifetime_ps": 47, "percent_of_heat": 2.4}, {"branch": 1, "at": "q = (1/9, 1/5, 0)", "equivalent_wavevectors": 4, "frequency_cm-1": 18, "speed_km_per_s": 2.2, "lifetime_ps": 30, "percent_of_heat": 1.9}, {"branch": 1, "at": "q = (0, 1/5, 0)", "equivalent_wavevectors": 2, "frequency_cm-1": 15, "speed_km_per_s": 2.3, "lifetime_ps": 40, "percent_of_heat": 1.9}, {"branch": 1, "at": "q = (0, 0, 1/9)", "equivalent_wavevectors": 2, "frequency_cm-1": 15, "speed_km_per_s": 2.1, "lifetime_ps": 50, "percent_of_heat": 1.7}, {"branch": 2, "at": "q = (1/9, 0, −1/9)", "equivalent_wavevectors": 2, "frequency_cm-1": 21, "speed_km_per_s": 2.6, "lifetime_ps": 33, "percent_of_heat": 1.6}, {"branch": 4, "at": "q = (1/9, 0, −1/9)", "equivalent_wavevectors": 2, "frequency_cm-1": 45, "speed_km_per_s": 5.5, "lifetime_ps": 7.0, "percent_of_heat": 1.5}, {"branch": 3, "at": "q = (0, 1/5, 0)", "equivalent_wavevectors": 2, "frequency_cm-1": 29, "speed_km_per_s": 3.7, "lifetime_ps": 12, "percent_of_heat": 1.4}, {"branch": 3, "at": "q = (0, 0, 1/9)", "equivalent_wavevectors": 2, "frequency_cm-1": 35, "speed_km_per_s": 4.8, "lifetime_ps": 7.5, "percent_of_heat": 1.4}], "heat_capacity_weighted_anharmonic_linewidth_percent_of_frequency": 6.7, "cubic_forces_at_classical_thermal_displacements_percent_of_harmonic": 15, "four_phonon_percent_of_heat_carrying_phonons_scattering": 19, "tunnelling_percent_of_conductivity": 23}, "ground_state": {"method": "r²SCAN+U", "program": "dft", "energy_above_hull_meV_per_atom": 65, "magnetic_order": "antiferromagnetic"}, "notes_on_the_results": {"notes": ["The direction of the lowest principal value lies 17° from the normal to a and b.", "The conductivity would be 22% higher without four-phonon scattering, and unchanged in the relaxation-time approximation.", "Our own correction for the longest sound waves, which phono3py's mesh samples poorly, gives 9% of the conductivity.", "The grains' walls are taken to scatter every phonon. The conductivity in grains includes 0.46 W/(m K) of tunnelling, which was calculated again with the walls' scattering added to the modes' widths. The values by axis within one grain include tunnelling.", "Tunnelling isn't calculated again for the mean values without four-phonon scattering and with one isotope of each element, but is held at 0.46 W/(m K).", "By the fitted force constants, the lowest optical mode at Γ is 39 cm⁻¹, moving the atoms mostly along b, with 52% of its kinetic energy on Ta and 46% on O (43% on O3); and the lowest mode of the waves that double the cell, at q = (0, 0, 1/2), is 42 cm⁻¹, moving the atoms mostly along b, with 54% of its kinetic energy on Ta and 44% on O (40% on O3). Under 40 cm⁻¹ the fit can be off by tens of cm⁻¹, and can hide a weak instability. A mode can be low because its atoms are heavy, so these shares needn't show which atom is held most loosely.", "At 300 K its phonons are strongly damped. Heat then also shifts their frequencies, which is left out, and can change the value by a third or more.", "A separate calculation of its harmonic spectrum, by frozen waves, found no imaginary mode at its own wavevectors.", "The remaining notes are on the crystal's structure and ground state.", "Learned potentials relaxed some other structures of this formula and put them higher, and DFT didn't calculate them, so one may still be lower."]}, "run_times": {"this_property": ["Drawing of randomly displaced supercells: 2 s on 4 vCPUs (AMD EPYC).", "r²SCAN+U single point, 68 runs (spin-polarised): from 13 s (66 atoms, 4 k-points) to 71 s (110 atoms, 2×2×2 k-mesh) on 16 vCPUs, summing to 36 min.", "PBEsol+U single point (22 atoms, 32 k-points, spin-polarised): 11 s on 4 vCPUs (AMD EPYC).", "PBEsol+U single point (22 atoms, 147 k-points, spin-polarised): 12 s on 16 vCPUs (AMD EPYC).", "PBEsol+U relaxation (22 atoms, 32 k-points, spin-polarised, 5 steps): 9 s on 16 vCPUs (AMD EPYC).", "PBEsol+U single point with band energies, 2 runs (22 atoms, 147 k-points, spin-polarised): 17 s (bands at 33 k-points) and 21 s (bands at 77 k-points) on 16 vCPUs (AMD EPYC).", "PBEsol+U DFPT permittivity and Born charges with their ground state (22 atoms, 32 k-points, further k-points of its own for the field's response, spin-polarised): 45 s on 16 vCPUs (AMD EPYC).", "phono3py and FourPhonon, phonon Boltzmann transport with three-phonon scattering and randomly sampled four-phonon processes, after a fit of force constants to given forces (11 atoms, 810 three-phonon q-points): 6.3 min on 16 vCPUs (Intel Xeon).", "Together these used 12 vCPU-hours."]}}